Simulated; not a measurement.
{"formula": "LaPtGa2Al4", "space_group": "P4/mmm", "property": "surface energy and work function", "of": {"face": "(1 0 2)", "termination": "Al, with Ga at 0.39 Å beneath it as cut"}, "method": {"name": "r²SCAN on a slab", "program": "dft", "known_error": "In our r²SCAN tests, work functions were 0.2 eV too low on average and up to 0.7 (37 faces of 16 crystals), and five elements' mean surface energies within 21% of measurement; compounds' are untested."}, "notes": ["The surface stress is rough: in our test on one face of a metal, it went from 0.8 to 1.9 N/m with the mesh and the thickness.", "The cut breaks 11.8 La–Al (3.47 Å), 9.8 Al–Al (2.76 to 3.03 Å), 7.9 La–Ga (3.27 Å), 3.9 Ga–Al (2.62 Å), 3.9 Pt–Al (2.55 Å) and 2.0 Ga–Ga (2.43 Å) bonds per nm², for the two new faces together.", "The slab is bare and stoichiometric. A learned potential (PET-OMat) chose its cut and starting positions, from which r²SCAN relaxed it. A reconstruction may have been missed, and no other thickness was tried.", "The values leave out spin–orbit coupling."], "values": {"surface_energy_J_per_m2": 1.19, "work_function_eV": 4.32, "tensile_surface_stress_averaged_over_directions_N_per_m": 0.9, "outer_atoms_move_out_from_slab_middle_A": {"Al": -0.34}}, "structure": {"cell": {"a": 4.288, "c": 8.216}, "sites": [["La", "1a", 0, 0, 0], ["Pt", "1b", 0, 0, 0.5], ["Ga", "2h", 0.5, 0.5, 0.1482], ["Al", "4i", 0, 0.5, 0.3321]], "relaxed_in": "r²SCAN", "starting_structure": "a calculated one from the Open Quantum Materials Database", "slab": {"atoms": 32, "thickness_A": 11.9, "surface_cell": {"a": 4.29, "b": 11.88, "gamma": 90.0}}}, "ground_state": {"method": "r²SCAN", "program": "dft", "energy_above_hull_meV_per_atom": 0, "magnetic_order": "none"}, "run_times": {"this_property": ["The learned potential PET-OMat, first guess at the structure, which DFT may not use (8 atoms): 8 s on 4 vCPUs (Intel Xeon).", "The learned potential PET-OMat, screening and relaxations of candidate slabs, 3 runs (at most 112 atoms): from 45 s (1 face) to 3.5 min (12 faces) on 16 vCPUs (AMD EPYC), summing to 5.1 min.", "r²SCAN relaxation in a fixed cell (32 atoms, 36 k-points, cell with vacuum, 5 steps): 44 s on 16 vCPUs (AMD EPYC).", "r²SCAN relaxation in a fixed cell, 2 runs (45 k-points, cell with vacuum, 5 steps): 92 s (32 atoms) and 93 s (24 atoms) on 4 vCPUs.", "r²SCAN single point (32 atoms, 65 k-points, cell with vacuum): 3 s on one H100 GPU.", "r²SCAN single point, 4 runs: from 23 s (8 atoms, 1,456 k-points) to 94 s (32 atoms, 91 k-points, cell with vacuum) on 4 vCPUs, summing to 3.4 min.", "r²SCAN single point (24 atoms, 91 k-points, cell with vacuum): 14 s on 16 vCPUs (AMD EPYC 9R45).", "Together these used 2.1 vCPU-hours and 3 s of an H100.", "These runs were for 3 cuts of its faces together."]}}